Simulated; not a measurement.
{"what": "The passage of one Sn atom through monolayer h-BN with a single N vacancy.", "series": ["Metals through monolayer h-BN with a single N vacancy (the metal changes)", "Sn through openings in monolayer h-BN (the opening changes)"], "method": "Plane-wave PAW DFT in our DFT code, with a smooth cutoff about 510 eV, Gaussian smearing of 0.01 eV, a dipole correction and a search for lower electronic states at each minimum and top. Structures, and every value that names no other method, are from r²SCAN+rVV10 on Γ alone, at its own lattice constant. The values of HSE06+rVV10, rev-vdW-DF2, RPBE are single points at those structures, and not their own minima or saddles. HSE06's rVV10 has our DFT code's own fitted damping. RPBE has no dispersion. The periodic cell is neutral, with one guest, and the sheet free-standing, with no substrate, metal film or field. Energies are static, with no zero-point or thermal terms, and with collinear spin and no spin–orbit coupling.", "search": "The learned potential PET-MAD-S 1.6 proposed the structures: it dropped the atom on up to ten spots of each face (or of one, where they're alike) and put it at 16 random places in the sheet, all within 2.3 Å of the defect's middle, and relaxed 15 ways through, of which 2 had their minima relaxed in DFT. The minima and tops given here were then relaxed in r²SCAN+rVV10, with every atom free and the cell fixed, the tops by a climbing elastic band. The atom was also dropped into the widest channel in r²SCAN+rVV10 itself. The path is the lowest over all those hops, which may be joined through copies by symmetry. Hops that looked far lower than the highest weren't climbed. No path was tried on which the atom stays behind in place of one of the sheet's, so a lower route may exist.", "lab_check": "The barriers are unchecked, as we found no measured one for a metal's passage through a known opening. Against related measurements, mostly on supported sheets or bulk crystals, r²SCAN+rVV10 missed two of our marks. Taking a top under the free atom's energy plus 0.3 eV as passable, it gave 4 of 5 reported outcomes (3 of them inferred with DFT's help), but not the only one that was blocked, Au at bilayer silica. For K on graphene it gave a binding 46% (0.46 eV) stronger, and a height just over 7% lower, than those on graphite, against marks of 25% and 7%. It met our marks on 6 bond lengths in graphene's holes (1.2% off on average; 4 are EXAFS fits of N-doped carbon powders) and on adatoms' sites and magnetism (5 of 6 right, but not Co's site).", "known_errors": "The search can miss a lower path or minimum. A second one, with other random starts and twice the effort, moved 5 of 58 random cases' barriers by over 0.1 eV: one down by 0.4 eV (53%), and four up by 8 to 14%. Another learned potential led DFT to a barrier over 0.1 eV lower in 2 of 27 (by 4 to 5%), and to such a deeper minimum in 1 of 28 (by 7% of its binding). Cells about twice as large moved 10 barriers by 0.05 eV on average (1.5% of their mean, but 45% of the smallest), and their binding energies by up to 7%, though the cases that depend most on the k-mesh weren't among them. In 4 cases VASP, on the same structures, differed by up to 0.02 eV in the barrier (at most 8%) and up to 0.13 eV in the binding energy (29% of that one).", "definitions": "A minimum counts if the guest has pulled none of the sheet's atoms from its place and lies within 3.1 Å of the defect's axis, or else only where no other was found. A landing is the lowest such one that an atom dropped from that side relaxed into, which can lie within the sheet, or at which the proposed paths stopped at over 0.5 Å from the middle on that side, if the way from there has the same top. A barrier is the path's top over that landing, so it leaves out the energy to get away again afterwards. The binding energy is the free atom's and the empty sheet's, less that of the deepest minimum that counts, which needn't lie on the path. A height is over the sheet's middle plane, as that lies about the atom. The solid metal is β-Sn.", "empty_sheet": {"cell": "B36N35", "unstrained_lattice_constant_A": 2.499, "faces_are_alike": false, "widest_straight_channel_radius_to_the_nuclei_A": 1.39, "buckling_A": 0.49, "cell_moment_muB": {"r²SCAN+rVV10": 1.0, "HSE06+rVV10": 1.0, "rev-vdW-DF2": 1.0, "RPBE": 1.0}, "highest_filled_and_lowest_empty_level_from_the_upper_vacuum_eV": {"r²SCAN+rVV10": [-3.67, -2.22], "HSE06+rVV10": [-3.92, -2.13]}, "about": "This is the lowest form that was found from starts near the plain cut. One whose atoms have hopped to other sites could be lower.", "largest_move_as_the_opening_relaxed_A": 0.35}, "free_atom_moment_muB": {"r²SCAN+rVV10": 2.0, "HSE06+rVV10": 2.0, "rev-vdW-DF2": 2.0, "RPBE": 2.0}, "energies": {"barrier_from_above_eV": {"r²SCAN+rVV10": 5.36, "HSE06+rVV10": 5.37, "rev-vdW-DF2": 5.27, "RPBE": 5.27}, "barrier_from_below_eV": {"r²SCAN+rVV10": 5.36, "HSE06+rVV10": 5.37, "rev-vdW-DF2": 5.27, "RPBE": 5.27}, "binding_energy_eV": {"r²SCAN+rVV10": 2.82, "HSE06+rVV10": 2.89, "rev-vdW-DF2": 2.68, "RPBE": 2.04}, "top_over_the_free_atom_eV": {"r²SCAN+rVV10": 2.54, "HSE06+rVV10": 2.47, "rev-vdW-DF2": 2.59, "RPBE": 3.23}, "deepest_minimum_over_the_solid_metal_eV": {"r²SCAN+rVV10": 0.57}, "top_over_the_solid_metal_eV": {"r²SCAN+rVV10": 5.93}, "deepest_minimum_over_an_adatom_on_the_perfect_sheet_eV": {"r²SCAN+rVV10": -2.27, "HSE06+rVV10": -2.36, "rev-vdW-DF2": -2.16, "RPBE": -2.0}, "top_over_an_adatom_on_the_perfect_sheet_eV": {"r²SCAN+rVV10": 3.1, "HSE06+rVV10": 3.01, "rev-vdW-DF2": 3.11, "RPBE": 3.27}}, "agreement": {"barrier_from_above": "The 4 functionals span 0.10 eV (2% of r²SCAN+rVV10's value), and agree on the sign.", "binding_energy": "The 4 functionals span 0.85 eV (30% of r²SCAN+rVV10's value), and agree on the sign.", "top_over_the_free_atom": "The 4 functionals span 0.76 eV (30% of r²SCAN+rVV10's value), and agree on the sign."}, "rates": {"about": "log₁₀ of the passages a second of an atom at the upper landing, by Arrhenius's law with an assumed, and not calculated, attempt frequency of 10¹³ per second. It leaves out getting away on the far side, and the atom's leaving by easier ways.", "at_100_C": {"r²SCAN+rVV10": -59.4, "HSE06+rVV10": -59.5, "rev-vdW-DF2": -58.2, "RPBE": -58.2, "spread_in_decades": 1.4}, "at_400_C": {"r²SCAN+rVV10": -27.1, "HSE06+rVV10": -27.2, "rev-vdW-DF2": -26.5, "RPBE": -26.5, "spread_in_decades": 0.7}}, "landing_from_above": {"height_A": 2.01, "nearest_neighbours_A": {"B": [2.28, 2.3, 2.42]}, "guest_hirshfeld_moment_muB": 0.43, "guest_bader_charge_e": 0.25, "largest_move_of_a_sheet_atom_A": 0.89, "cell_moment_muB": {"r²SCAN+rVV10": 1.0, "HSE06+rVV10": 1.0, "rev-vdW-DF2": 1.0, "RPBE": 1.0}, "highest_filled_and_lowest_empty_level_from_the_upper_vacuum_eV": {"r²SCAN+rVV10": [-4.82, -3.72], "HSE06+rVV10": [-5.21, -3.57]}}, "landing_from_below": {"height_A": -2.01, "nearest_neighbours_A": {"B": [2.28, 2.3, 2.42]}, "guest_hirshfeld_moment_muB": 0.43, "guest_bader_charge_e": 0.25, "largest_move_of_a_sheet_atom_A": 0.94, "cell_moment_muB": {"r²SCAN+rVV10": 1.0, "HSE06+rVV10": 1.0, "rev-vdW-DF2": 1.0, "RPBE": 1.0}, "highest_filled_and_lowest_empty_level_from_the_upper_vacuum_eV": {"r²SCAN+rVV10": [-4.62, -3.52], "HSE06+rVV10": [-5.03, -3.39]}}, "top_of_the_path": {"height_A": 0.3, "nearest_neighbours_A": {"N": [2.05], "B": [2.06, 2.11, 2.26]}, "guest_hirshfeld_moment_muB": 0.23, "guest_bader_charge_e": 0.92, "sheet_bonds_opened": ["B–N from 1.46 to 3.04 Å"], "largest_move_of_a_sheet_atom_A": 2.1, "cell_moment_muB": {"r²SCAN+rVV10": 1.0, "HSE06+rVV10": 1.0, "rev-vdW-DF2": 1.0, "RPBE": 1.0}, "highest_filled_and_lowest_empty_level_from_the_upper_vacuum_eV": {"r²SCAN+rVV10": [-4.09, -2.71], "HSE06+rVV10": [-4.33, -2.57]}, "energy_of_bending_the_sheet_alone_eV": 7.86}, "path": {"about": "From above to below, in r²SCAN+rVV10. Energies count from the landing from above, and the images' include the smearing's entropy.", "steps": [{"minimum_eV": 0.0, "height_A": 2.01, "nearest_neighbours_A": {"B": [2.28, 2.3, 2.42]}}, {"hop": "climbed", "top_eV": 5.36, "images_height_A": [2.01, 2.01, 1.98, 1.95, 0.3, -1.01, -1.23, -1.93, -2.01], "images_eV": [0.0, 0.03, 0.3, 2.23, 5.36, 4.31, 3.89, 1.06, 0.0], "images_cell_moment_muB": [1.0, 1.0, 1.0, 1.0, 1.0, 1.0, 1.0, 1.0, 1.0]}, {"minimum_eV": 0.0, "height_A": -2.01, "nearest_neighbours_A": {"B": [2.28, 2.3, 2.42]}}], "crosses_this_far_from_the_axis_A": 0.6}, "structures": {"about": "Cartesian positions in Å, from r²SCAN+rVV10, of the guest and of 24 of the sheet's atoms about its way.", "cell": [[14.996, 0.0, 0.0], [-7.498, 12.987, 0.0], [0.0, 0.0, 14.0]], "empty": ["B -1.09 0.70 0.12", "B -2.47 2.87 -0.01", "N -1.21 2.15 -0.03", "B 1.24 -3.60 -0.13", "B 0.00 -1.43 -0.35", "N 1.23 -2.14 -0.17", "B 1.09 0.70 0.12", "N 2.39 0.00 0.14", "B 0.00 2.91 -0.05", "N 1.21 2.15 -0.03", "N 0.00 4.34 -0.08", "B 2.47 -1.44 0.01", "N 3.73 -2.16 0.04", "B 3.68 0.71 0.12", "B 2.47 2.87 -0.01", "N 3.72 2.15 0.07", "N -3.73 -2.16 0.03", "B -3.68 0.71 0.12", "N -2.39 0.00 0.14", "N -3.72 2.15 0.07", "B -1.24 -3.60 -0.13", "N 0.00 -4.33 -0.15", "B -2.47 -1.44 0.00", "N -1.23 -2.14 -0.17"], "landing_from_above": ["Sn 0.01 0.05 2.37", "B -1.43 0.77 0.75", "B -2.51 2.89 0.09", "N -1.28 2.17 0.35", "B 1.26 -3.61 0.07", "B 0.01 -1.53 0.54", "N 1.26 -2.16 0.24", "B 1.42 0.75 0.70", "N 2.55 0.00 0.23", "B 0.00 2.87 0.29", "N 1.27 2.16 0.34", "N 0.00 4.30 0.09", "B 2.52 -1.44 0.17", "N 3.75 -2.16 -0.02", "B 3.77 0.72 0.01", "B 2.50 2.88 0.09", "N 3.76 2.17 0.00", "N -3.75 -2.16 0.01", "B -3.78 0.73 0.02", "N -2.55 0.01 0.27", "N -3.76 2.17 0.00", "B -1.25 -3.60 0.09", "N 0.00 -4.32 0.04", "B -2.52 -1.43 0.21", "N -1.25 -2.15 0.27"], "landing_from_below": ["Sn 0.00 0.05 -2.37", "B -1.42 0.75 -0.69", "B -2.50 2.88 -0.10", "N -1.27 2.16 -0.35", "B 1.25 -3.60 -0.09", "B -0.01 -1.53 -0.53", "N 1.25 -2.15 -0.27", "B 1.43 0.77 -0.76", "N 2.55 0.01 -0.28", "B 0.01 2.87 -0.30", "N 1.28 2.17 -0.36", "N 0.00 4.30 -0.09", "B 2.52 -1.43 -0.21", "N 3.75 -2.16 -0.01", "B 3.78 0.73 -0.03", "B 2.51 2.89 -0.09", "N 3.76 2.17 0.00", "N -3.75 -2.17 0.03", "B -3.77 0.72 -0.01", "N -2.55 0.00 -0.23", "N -3.76 2.17 0.00", "B -1.26 -3.61 -0.06", "N 0.00 -4.32 -0.04", "B -2.53 -1.44 -0.16", "N -1.26 -2.16 -0.23"], "top_of_the_path": ["Sn 0.49 0.40 0.04", "B -1.43 0.93 0.61", "B -2.60 2.99 0.75", "N -1.36 2.32 0.93", "B 1.29 -3.72 -0.62", "B 0.19 -1.66 -0.29", "N 1.33 -2.30 -0.86", "B 1.65 0.54 -1.89", "N 2.72 -0.10 -1.21", "B -0.04 2.98 0.75", "N 1.20 2.25 0.57", "N -0.03 4.41 0.61", "B 2.60 -1.55 -0.90", "N 3.82 -2.23 -0.59", "B 3.79 0.70 -0.58", "B 2.43 2.86 0.17", "N 3.66 2.11 -0.22", "N -3.69 -2.13 0.13", "B -3.81 0.76 0.49", "N -2.55 0.05 0.48", "N -3.82 2.21 0.60", "B -1.23 -3.61 -0.24", "N 0.01 -4.36 -0.41", "B -2.43 -1.39 0.17", "N -1.17 -2.15 -0.11"]}, "run_times": ["relaxation with r²SCAN+rVV10 in our DFT code (2 atoms): 4 s on 8 vCPUs (AMD EPYC).", "starting structures, relaxed by the learned potential PET-MAD-S 1.6 (71 atoms): 65 s on 4 vCPUs (AMD EPYC).", "r²SCAN+rVV10 relaxations in our DFT code, with searches for lower electronic states, 20 runs (71 to 72 atoms): 63 to 160 s each on 16 vCPUs (AMD EPYC).", "a search for resting places and paths, by the learned potential PET-MAD-S 1.6 (72 atoms): 667 s on 8 vCPUs (AMD EPYC).", "r²SCAN+rVV10 climbing elastic band in our DFT code, with a search for lower electronic states at its top, 3 runs (72 atoms): 427 to 1,078 s each on 16 vCPUs (AMD EPYC, Intel Xeon).", "single points in our DFT code, with searches for lower electronic states, by r²SCAN+rVV10, rev-vdW-DF2, RPBE, 5 runs (1 to 72 atoms): 79 to 323 s each on 16 vCPUs (AMD EPYC, Intel Xeon).", "HSE06+rVV10 single point in our DFT code, started from r²SCAN+rVV10's, with searches for lower electronic states, 5 runs (1 to 72 atoms): 15 to 29 s each on one H200.", "single points in our DFT code, with searches for lower electronic states, by r²SCAN+rVV10 (71 atoms): 79 s on 16 vCPUs (AMD EPYC).", "r²SCAN+rVV10 relaxation of the solid metal in our DFT code (2 atoms): 38 s on 8 vCPUs (AMD EPYC)."]}